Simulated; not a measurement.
{"formula": "Ba2Fe4AsP3", "space_group": "Amm2", "property": "Bader charges", "method": {"name": "r²SCAN, with Bader's analysis of the density", "program": "our DFT code", "known_error": "In our tests on over 100 crystals, our DFT code's and VASP's mean charges of an element differed by 0.01 e in the median, and by about 0.3 e at most, in perchlorates, where our DFT code's match a calculation with all the electrons."}, "notes": ["A Bader charge is not an oxidation state: in a salt it's usually smaller, and in an alloy it also counts how the atoms share the space.", "Our own script averages the atoms' charges, and gives any maximum of the density on a bond between two like atoms of a non-metal or metalloid to those atoms.", "Electrons between the atoms, as in an electride, count as an atom's unless the density has a maximum there.", "The remaining notes are on the crystal's structure and ground state.", "r²SCAN puts the magnetic metals Cr, Fe and Co too low in energy beside many of their compounds, so one that has been made can seem unstable, most of all where that element is among its competing phases.", "In square sheets of Fe in tetrahedra, r²SCAN gives moments that are too large, and often a gap. Real crystals with such sheets are mostly metals, with smaller moments or, as in FeSe and LiFeAs, no magnetic order.", "r²SCAN can give a metal moments that are too large, or that the real one lacks, and can choose the wrong order."], "values": {"mean_charges_e": {"Ba": 1.34, "Fe": 0.54, "As": -1.16, "P": -1.23}, "mean_basin_volumes_Å3": {"Ba": 25.8, "Fe": 12.5, "As": 25.6, "P": 23.9}}, "structure": {"cell": {"a": 5.465, "b": 5.673, "c": 12.824}, "sites": [["Ba", "2a", 0, 0, -0.0005], ["Ba", "2b", 0.5, 0, 0.5], ["Fe", "8f", 0.2543, 0.2468, 0.2539], ["As", "2a", 0, 0, 0.647], ["P", "2a", 0, 0, 0.3487], ["P", "2b", 0.5, 0, 0.1552], ["P", "2b", 0.5, 0, 0.8503]], "relaxed_in": "r²SCAN", "starting_structure": "a calculated one from the Materials Project"}, "ground_state": {"method": "r²SCAN", "program": "our DFT code", "energy_above_hull_meV_per_atom": 5, "magnetic_order": "antiferromagnetic"}, "run_times": {"this_property": ["Our DFT code, r²SCAN single point with Bader charges (10 atoms, 504 k-points, spin-polarised): 92 s on 16 vCPUs (AMD EPYC)."]}}